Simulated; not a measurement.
{"formula": "Ba2RhAu", "space_group": "Amm2", "property": "electric field gradients and quadrupole couplings", "method": {"name": "r²SCAN", "program": "dft", "known_error": "These runs use's own PAW data, which differ from the ground state's."}, "notes": ["The gradients are for atoms at rest. Vzz is the tensor's principal value of largest size. A coupling is the size of eQVzz/h, for the isotope's tabulated quadrupole moment Q (Stone, IAEA, INDC(NDS)-0833, 2021). A site's number counts its element's sites in the structure's order.", "Spin–orbit coupling is left out, which can move the gradients at and beside Au. In our tests it moved some heavy elements' by next to nothing, and Bi's in Bi₂Se₃ by over half."], "caution": "Some of these results are doubtful; see the notes after them.", "structure": {"cell": {"a": 4.648, "b": 4.543, "c": 11.693}, "sites": [["Ba", "2a", 0, 0, 0], ["Ba", "2b", 0.5, 0, 0.2806], ["Rh", "2a", 0, 0, 0.7049], ["Au", "2b", 0.5, 0, 0.5766]], "relaxed_in": "r²SCAN", "starting_structure": "a calculated one, made by putting other elements into a structure from the Materials Project or the Crystallography Open Database and relaxing it with the learned potential PET-OMat"}, "values": {"sites": {"Ba1": {"Vzz_1e21_V_per_m2": -5.47, "asymmetry": 0.76, "isotope": "137Ba", "quadrupole_coupling_size_MHz": 31.2, "highest_NQR_line_MHz": 17.1}, "Ba2": {"Vzz_1e21_V_per_m2": -4.6, "asymmetry": 0.16, "isotope": "137Ba", "quadrupole_coupling_size_MHz": 26.3, "highest_NQR_line_MHz": 13.2}, "Rh": {"Vzz_1e21_V_per_m2": 3.76, "asymmetry": 0.33}, "Au": {"Vzz_1e21_V_per_m2": 27.6, "asymmetry": 0.87, "Vzz_axis": "along b", "isotope": "197Au", "quadrupole_coupling_size_MHz": 365, "highest_NQR_line_MHz": 204}}}, "ground_state": {"method": "r²SCAN", "program": "dft", "energy_above_hull_meV_per_atom": 40, "magnetic_order": "none"}, "notes_on_the_results": {"notes": ["By Löwdin's projections in the DFT code, Au's d orbitals hold 9.67 electrons, and dxy + dx²−y² − (dxz + dyz)/2 − dz² is −0.01, with z along the axis of Vzz. These counts move charge from anions to cations, so they compare only between sites with like neighbours, and to about 0.03 electron. A positive imbalance makes Vzz more positive, but uneven p orbitals, which aren't counted, often outweigh it.", "The gradient at Au is less sure than the known error says. Those of linear gold(I) were 11 to 38% too small, and those of square-planar gold(III) up to 1.9 mm/s off, most of all where the measured one is near zero.", "At Ba1, Ba2 and Rh, a coarser mesh of k-points may change the gradient by up to a quarter, or by 0.04 × 10²¹ V/m² where it is small.", "Where the asymmetry is near 1, Vzz's sign and axis say little."]}, "run_times": {"this_property": ["r²SCAN single point with electric field gradients (4 atoms, 8,400 k-points): 6.6 min on 4 vCPUs (Intel Xeon).", "r²SCAN single point with electric field gradients on a coarser k-mesh as a check (4 atoms, 3,240 k-points): 2.6 min on 4 vCPUs (Intel Xeon).", "r²SCAN single point (4 atoms, 1,600 k-points): 48 s on 4 vCPUs (AMD EPYC).", "Together these used 40 vCPU-minutes."]}}